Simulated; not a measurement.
{"formula": "BaH2", "space_group": "Pnma", "property": "relaxed structure and ground state", "method": {"name": "PBE0", "program": "dft", "in_general": "The crystal is relaxed with density functional theory in a plane-wave PAW code, using PBE0, a hybrid functional with a quarter of exact exchange, with spin. DFT starts from a learned potential's guess (PET-MAD or PET-OMat) where that lies near the starting structure, and from the starting structure too where the guess goes far. A few collinear magnetic orders are tried wherever a moment survives, and the relaxation keeps the starting symmetry unless such an order lowers it. All this is at 0 K, for perfectly ordered crystals, without zero-point energy, spin–orbit coupling, a Hubbard U or long-range dispersion forces. Here r²SCAN relaxes each crystal first and searches its magnetic orders. PBE0 then relaxes it again on a coarser k-mesh, and its energy is corrected to the usual mesh by the change that r²SCAN shows between the two. In HSE06, where we tested it, that leaves an error of about 2 meV per atom in an insulator, and up to 20 in a metal. Where both functionals give a crystal no moments and a gap of over 0.15 eV, and r²SCAN shows that the coarser mesh displaces its structure, that is corrected in the same way.", "caveats": ["Here k is in the reciprocal axes of the conventional cell. PBE0 is meant for wide gaps. In our tests, those that it put under 5 eV were 0.5 eV too wide on average, though ZnO's and AgCl's were a little too narrow."]}, "values": {"volume_Å3_per_atom": 18.44, "density_g_per_cm3": 4.18, "formation_energy_eV_per_atom": -0.605, "band_gap_eV": 4.54, "least_direct_gap_eV": 5.16, "magnetic_order": "none"}, "structure": {"cell": {"a": 6.808, "b": 4.148, "c": 7.836}, "sites": [["Ba", "4c", 0.2391, 0.25, 0.1126], ["H", "4c", 0.3548, 0.25, 0.4287], ["H", "4c", 0.4721, 0.25, 0.8194]], "relaxed_in": "PBE0", "starting_structure": "a measured one from the Crystallography Open Database", "before_relaxation": {"space_group": "Pnma", "cell": {"a": 6.792, "b": 4.168, "c": 7.858}, "sites": [["Ba", "4c", 0.2397, 0.25, 0.1114], ["H", "4c", 0.354, 0.25, 0.4135], ["H", "4c", 0.457, 0.25, 0.826]]}}, "measured": ["Measured at an unlisted temperature: a = 6.792 Å, b = 4.168 Å and c = 7.858 Å (Zeitschrift für Kristallographie 209, 458, 1994; COD 8103886). The relaxed volume is 0.5% smaller. In the measured cell, the relaxed fractional coordinates put every atom but H within 0.01 Å of its measured place, and every H within 0.12 Å. A measured place of H is often rough, above all where it was found with X-rays, which hardly see H and put it too near the atom that it is bonded to."], "notes_on_the_results": {"notes": ["Relaxed BaH₂: space group Pnma, 12 atoms in the primitive cell, 18.44 Å³ per atom, 4.18 g/cm³", "Neighbours: Ba has 9 H at 2.60 to 3.00 Å. H1 has 4 Ba (1 at 2.60, 2 at 2.61 and 1 at 2.64 Å). H2 has 5 Ba (1 at 2.79, 2 at 2.91 and 2 at 3.00 Å).", "Formation energy: −0.605 eV per atom, from bcc Ba (space group Im-3m) and H₂ molecules.", "Magnetism: no moments.", "r²SCAN had relaxed the crystal to 18.51 Å³ per atom.", "Band gap (PBE0): 4.54 eV, indirect, from Γ to a point near k = (0.4, 0.33, 0). The least direct gap is 5.16 eV, at a point near k = (0, 0, 0.29). On this structure r²SCAN's gap is 3.29 eV, from a point near k = (0.3, 0, 0) to a point near k = (0.4, 0.33, 0), and its least direct gap is 3.84 eV. Here k is in the reciprocal axes of the conventional cell. PBE0 is meant for wide gaps. In our tests, those that it put under 5 eV were 0.5 eV too wide on average, though ZnO's and AgCl's were a little too narrow."]}, "run_times": {"this_calculation": ["r²SCAN single point, 4 runs (12 atoms): from 7 s (54 k-points, spin-polarised) to 14 s (200 k-points) on 4 vCPUs, summing to 36 s.", "r²SCAN relaxation (12 atoms, 54 k-points, 4 steps): 9 s on 4 vCPUs (AMD EPYC).", "PBE0 relaxation (12 atoms, 16 k-points, 4 steps): 15 s on 16 vCPUs (AMD EPYC).", "r²SCAN single point with band energies (12 atoms, 54 k-points, bands at 85 k-points): 9 s on 16 vCPUs (Intel Xeon).", "r²SCAN single point with band energies, 2 runs (12 atoms, 54 k-points): 8 s (bands at 16 k-points) and 13 s (bands at 41 k-points) on 4 vCPUs (Intel Xeon).", "PBE0 single point with band energies (12 atoms, 45 k-points, bands at 7 k-points): 13 s on 16 vCPUs (AMD EPYC).", "Together these used 14 vCPU-minutes."]}}